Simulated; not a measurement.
{"title": "B(C₂H₅)₃(g) → B(C₂H₅)₂* + C₂H₅*, at two bonded surface atoms (bare Ga and bare N) on GaN(11-20)", "sort": "dissociative adsorption", "process": "epitaxy on GaN from the vapour, or its doping, pretreatment or contamination", "equation": "B(C₂H₅)₃(g) → B(C₂H₅)₂* + C₂H₅*", "surface": "GaN(11-20): the unreconstructed a-plane. It is clean. The site is two bonded surface atoms (Ga and N), which are bare. In the equation, * marks a group on the surface.", "molecules": ["triethylborane"], "series": [{"series": "dissociative adsorption, as the reaction changes (crystal: GaN; face: (11-20); cover of the other sites: none; at two bonded surface atoms (bare Ga and bare N))", "what_changes": "the reaction", "here": "B(C₂H₅)₃(g) → B(C₂H₅)₂* + C₂H₅*"}, {"series": "dissociative adsorption, as the face changes (reaction: B(C₂H₅)₃(g) → B(C₂H₅)₂* + C₂H₅*; crystal: GaN; cover of the other sites: none)", "what_changes": "the face", "here": "(11-20), at two bonded surface atoms (bare Ga and bare N)"}, {"series": "dissociative adsorption, as the crystal changes (reaction: B(C₂H₅)₃(g) → B(C₂H₅)₂* + C₂H₅*; face: (11-20); cover of the other sites: none; site: two bonded surface atoms)", "what_changes": "the crystal", "here": "GaN, at two bonded surface atoms (bare Ga and bare N)"}], "method": {"slab": "The slab has 5 atomic layers, and was built at the bulk's r²SCAN+rVV10 lattice constants. Its lowest layer is held, as is the underside's ending of H. The top's reconstruction and cover were chosen, and weren't tested against others. For this record DFT relaxed all but the 32 held atoms of the slab's 96 (Ga₄₀N₄₀H₁₆), in a periodic cell of 11.01 by 10.35 Å at 90° (1.14 nm²) that is 25 Å high. Any DFT that went into making the slab beforehand, as for its lattice constants, was done in our DFT code, another plane-wave PAW code.", "dft": "Plane-wave PAW DFT in VASP 6.6.1, with a cutoff of 500 eV, a 2×2 mesh of k-points shifted from Γ by 0.5 and 0.5 of a step, Gaussian smearing of 0.02 eV and a dipole correction. Each gas is one molecule in a box, at the same cutoff. The PAW datasets are VASP's B_GW, C_GW_new, Ga_d, H_GW and N_GW_new, whose projectors are applied in real space on slabs. Structures were converged on r²SCAN+rVV10's own forces, to 0.03 eV/Å unless a doubt says otherwise, by our optimiser, in which a learned potential only chooses the next point. Each energy is then a single point from a fresh start, with its total moment held at a whole number. Where a closed shell on a slab had orbitals that polarise easily, or a narrow gap, a start with opposed moments was tried too, and a triplet if that won, if the gap was narrow or, in r²SCAN+rVV10, if one atom had filled and empty levels close together. A molecule with a small gap was tried at other total moments. Other methods began from r²SCAN+rVV10's moments, and on a slab kept an open shell's total. The lowest state is given, and that search can miss a lower one. The values in HSE06-D3(BJ), rev-vdW-DF2 and RPBE are such single points on r²SCAN+rVV10's structures, and not those methods' own minima or saddles. RPBE has no dispersion term, so can put a state that dispersion binds, as it does a large adsorbed molecule, far too high. Short launches in RPBE start each run, seed its spins, and print the charges of r²SCAN+rVV10's orbitals, which they then hold still. Their energies and forces, of which VASP can warn, aren't used.", "search": "Paths were searched with the potential PET-MAD (PET-MAD-S 1.6, learned from r²SCAN without spin), with D3(BJ) added. From 2 choices of reacting atoms it relaxed 138 poses with the bonds half made, tried to climb from 17 of them to saddles, and drove the bonds from 10 other starts, and found 20 paths, repeats included. The choices were of these sorts: B(C₂H₅)₂ goes to the Ga atom and C₂H₅ to the N atom; B(C₂H₅)₂ goes to the N atom and C₂H₅ to the Ga atom. 3 of the lowest paths were then tried in DFT. The record gives one that runs downhill from the gas if there is one, and otherwise the lowest, preferring those without side reactions. Each saddle has a negative curvature in DFT, and was followed down on both sides. A lower path, or another reaction altogether, may exist. Any barrier between the gas and the path's start wasn't searched for in DFT.", "zero_point_terms": "They are harmonic, from the vibrations of 20 atoms at and around the reacting bonds, with all the others held. Each is for r²SCAN+rVV10's own states, and needn't suit a method whose value is between others. None is given for a value whose free molecule isn't wholly among those atoms. DFT's are from central differences of 0.03 Å, which soften the turning of an X–H, so that a free H₂'s or HF's reads up to about 200i cm⁻¹. "}, "known_errors": ["This sort of step missed our check against measurements. Against 3 measured activation energies of hydrides' and HCl's sticking on Si(001) and Ge(001), with zero-point terms added and the lowest of our mechanisms for each, r²SCAN+rVV10 was off by 0.33 eV on average (98% of their mean size), and too low in each. On the same structures the error was 0.26 eV (77%) in HSE06-D3(BJ), 0.21 eV (62%) in rev-vdW-DF2, 0.19 eV (57%) in RPBE. An apparent activation energy of sticking is only a rough measure of the saddle's energy from the gas. These checks, and any counts of repeated searches, are from calculations in our DFT code, another code. On our DFT code's structures for 81 cases, VASP's barriers and energies differed from that code's by a mean 0.016 eV in r²SCAN+rVV10 (1.4% of their mean size), by 0.009 eV or less in HSE06-D3(BJ) and RPBE (under 1%), and by 0.031 eV in rev-vdW-DF2 (3%). In the 38 quickest of 64 cases that were repeated whole, r²SCAN+rVV10's values differed by a median 0.013 eV (1%). But three of those searches ended with another path or site, and had values up to fourfold, or 1.5 eV, apart.", "In 94 random steps of this kind, a second search with two to four times the tries found a path more than 0.1 eV lower, or one with no barrier, in 6, where barriers averaged 1.0 eV. Six slower ones hadn't ended, and neither search can find a mechanism that wasn't among its routes.", "In our DFT code, a finer k-mesh moved barriers and reaction energies by under 0.01 eV on average (under 1%), and by 0.17 eV at most.", "Energies are electronic ones, extrapolated to no smearing, with no zero-point, thermal or entropy terms and no spin–orbit coupling. They hold for this slab and coverage, and the slab's size wasn't varied for this case."], "reacting_bonds": {"site_and_mechanism": "B(C₂H₅)₂ goes to the N atom and C₂H₅ to the Ga atom", "bonds_to_form": ["B97–N7", "C98–Ga10"], "bonds_to_break": ["B97–C98"]}, "outcome": "One saddle was found on the path.", "values": [{"quantity": "barrier", "definition": "The energy of the saddle less that of the adsorbed complex. The path itself starts 0.06 eV above the latter, and no barrier between those two was calculated.", "eV": {"r²SCAN+rVV10": 0.45, "HSE06-D3(BJ)": 0.44, "rev-vdW-DF2": 0.49, "RPBE": 0.44}, "agreement": "The slab's 3 methods with dispersion span 0.05 eV, or 11% of r²SCAN+rVV10's value.", "zero_point_term_to_add_eV": {"r²SCAN+rVV10": -0.03}}, {"quantity": "saddle's energy from the gas", "definition": "The energy of the saddle less that of the reactants apart. It's negative where the saddle lies below the gas's level.", "eV": {"r²SCAN+rVV10": -1.39, "HSE06-D3(BJ)": -1.54, "rev-vdW-DF2": -1.08, "RPBE": 0.63}, "agreement": "The slab's 3 methods with dispersion agree on the sign, and span 0.46 eV, or 33% of r²SCAN+rVV10's value. RPBE, without dispersion, has the opposite sign to r²SCAN+rVV10."}, {"quantity": "reverse barrier", "definition": "The energy of the saddle less that of the path's end.", "eV": {"r²SCAN+rVV10": 1.09, "HSE06-D3(BJ)": 1.08, "rev-vdW-DF2": 1.08, "RPBE": 1.17}, "agreement": "The slab's 3 methods with dispersion span 0.01 eV, or 1% of r²SCAN+rVV10's value.", "zero_point_term_to_add_eV": {"r²SCAN+rVV10": 0.0}}, {"quantity": "largest rise", "definition": "Each method's own largest rise from one state to a later one, between the reactants and the products, among the states that it calculated. In r²SCAN+rVV10 it's from the adsorbed complex to the saddle.", "eV": {"r²SCAN+rVV10": 0.45, "HSE06-D3(BJ)": 0.44, "rev-vdW-DF2": 0.49, "RPBE": 0.63}, "agreement": "The slab's 3 methods with dispersion span 0.05 eV, or 11% of r²SCAN+rVV10's value.", "zero_point_term_to_add_eV": {"r²SCAN+rVV10": -0.03}}, {"quantity": "adsorption energy", "definition": "The energy of the adsorbed complex less that of the reactants apart. It's negative where the gas binds. In that state N7–B97 formed already, though none of the step's bonds has parted. Only places near the reacting sites were searched.", "eV": {"r²SCAN+rVV10": -1.84, "HSE06-D3(BJ)": -1.98, "rev-vdW-DF2": -1.57, "RPBE": 0.19}, "agreement": "The slab's 3 methods with dispersion agree on the sign, and span 0.41 eV, or 22% of r²SCAN+rVV10's value. RPBE, without dispersion, has the opposite sign to r²SCAN+rVV10."}, {"quantity": "reaction energy", "definition": "The energy of the path's end less that of the reactants apart. It's negative where the step releases energy. The product is the minimum in which this path ends, and may not be the lowest.", "eV": {"r²SCAN+rVV10": -2.48, "HSE06-D3(BJ)": -2.62, "rev-vdW-DF2": -2.16, "RPBE": -0.54}, "agreement": "The slab's 3 methods with dispersion agree on the sign, and span 0.46 eV, or 19% of r²SCAN+rVV10's value. RPBE, without dispersion, has the same sign as r²SCAN+rVV10."}], "rate_constants": {"about": "log₁₀ of rates in s⁻¹ over one saddle at one site, by harmonic transition-state theory. Each takes its method's energies, and r²SCAN+rVV10's quantum vibrations of the atoms that the zero-point terms cover, with those under 50 cm⁻¹ raised to that. The spread is that of the methods with dispersion. It isn't the whole error, since tunnelling, other paths, anharmonic motion and the other atoms' entropy are left out. None is given where a barrier is too low for the theory, or from a molecule that the method binds by under 3kT. They haven't been checked against measurements, and aren't rates of growth or etching.", "tables": [{"of": "From the adsorbed complex over the saddle. The molecule can desorb instead, so this doesn't rank gases by how readily they react.", "rates": [{"celsius": 700, "log10_per_second": {"r²SCAN+rVV10": 11.0, "HSE06-D3(BJ)": 11.0, "rev-vdW-DF2": 10.8, "RPBE": null}, "spread_in_decades": 0.2}, {"celsius": 900, "log10_per_second": {"r²SCAN+rVV10": 11.4, "HSE06-D3(BJ)": 11.4, "rev-vdW-DF2": 11.2, "RPBE": null}, "spread_in_decades": 0.2}, {"celsius": 1100, "log10_per_second": {"r²SCAN+rVV10": 11.7, "HSE06-D3(BJ)": 11.7, "rev-vdW-DF2": 11.5, "RPBE": null}, "spread_in_decades": 0.2}]}, {"of": "Backwards from the path's end over the saddle.", "rates": [{"celsius": 700, "log10_per_second": {"r²SCAN+rVV10": 6.2, "HSE06-D3(BJ)": 6.2, "rev-vdW-DF2": 6.2, "RPBE": 5.8}, "spread_in_decades": 0.0}, {"celsius": 900, "log10_per_second": {"r²SCAN+rVV10": 7.1, "HSE06-D3(BJ)": 7.2, "rev-vdW-DF2": 7.2, "RPBE": 6.8}, "spread_in_decades": 0.1}, {"celsius": 1100, "log10_per_second": {"r²SCAN+rVV10": 7.8, "HSE06-D3(BJ)": 7.8, "rev-vdW-DF2": 7.9, "RPBE": 7.5}, "spread_in_decades": 0.1}]}]}, "notes": ["HSE06-D3(BJ)'s exact exchange is on VASP's coarser grid (PRECFOCK = Fast). "], "states": {"about": "All of these are r²SCAN+rVV10's, unless a key names another method. An atom's number is its place in the cell, and a bonded neighbour is any atom within about 1.3 times the sum of the covalent radii, which at a saddle can be a mere contact. Energies count from the surface before the step, with any arriving gas far away. An imaginary wavenumber is from DFT's curvature along a direction that the optimiser's model gave, so its size is roughly a lower limit. A slab's gap and edges are those of the whole thin slab at its k-points, surface states and underside included, so they aren't the material's own. Those points omit Γ, so they can overstate even the slab's gap, and serve only to compare states. Where a molecule has no bound empty level, its LUMO is a state of its box. The dipole is the whole cell's, and is positive where its positive end is on top. Bader's charges are from VASP's smooth valence density, in basins that critic2 found, and in tests lay up to 0.23 e from those of our DFT code (about 6% of Si's, and 10% of H's). ", "in_order": [{"state": "the surface before the step", "is": "a minimum", "bonded_neighbours_Å": {"N7": "Ga5 1.84, Ga10 1.86, Ga25 1.92", "Ga10": "N12 1.84, N7 1.86, N24 1.92"}, "bader_charges_e": {"N7": -1.52, "Ga10": 1.51}, "gap_eV": {"r²SCAN+rVV10": 3.08, "HSE06-D3(BJ)": 3.94}, "band_edges_from_the_vacuum_eV": {"r²SCAN+rVV10": {"highest_filled": -6.2, "lowest_empty": -3.12}, "HSE06-D3(BJ)": {"highest_filled": -6.65, "lowest_empty": -2.7}}, "dipole_e_Å": 0.04}, {"state": "the arriving gas", "is": "a molecule of BC₆H₁₅", "lengths_Å": {"B97–C98": 1.57}, "bonded_neighbours_Å": {"B97": "C112 1.57, C105 1.57, C98 1.57", "C98": "H103 1.10, H104 1.10, C99 1.54, B97 1.57"}, "bader_charges_e": {"B97": 2.0, "C98": -0.56}, "homo_lumo_gap_eV": {"r²SCAN+rVV10": 5.9, "HSE06-D3(BJ)": 6.75}}, {"state": "the adsorbed complex", "is": "a minimum off the path, the lowest that was found with the gas whole, which may lie at another site", "energy_eV": -1.84, "lengths_Å": {"B97–C98": 1.65, "B97–N7": 1.66, "H117–Ga9": 1.95}, "bonded_neighbours_Å": {"N7": "B97 1.66, Ga5 1.90, Ga10 1.92, Ga25 1.98", "Ga9": "N11 1.85, N8 1.87, N23 1.94, H117 1.95", "B97": "C105 1.64, C112 1.64, C98 1.65, N7 1.66", "C98": "H103 1.10, H104 1.12, C99 1.53, B97 1.65", "H117": "C112 1.13, Ga9 1.95"}, "bader_charges_e": {"N7": -1.65, "Ga9": 1.54, "B97": 2.0, "C98": -0.46, "H117": -0.17, "sum over the atoms from the gas": 0.07}, "gap_eV": {"r²SCAN+rVV10": 3.08, "HSE06-D3(BJ)": 3.97}, "dipole_e_Å": 0.23, "other_bonds_since_the_reactants": "Ga9–H117 formed"}, {"state": "the path's start", "is": "a minimum", "energy_eV": -1.78, "lengths_Å": {"B97–N7": 1.66, "C98–Ga10": 2.82, "B97–C98": 1.64}, "other_bonds_since_the_reactants": "Ga5–H108 and Ga13–C112 formed"}, {"state": "the saddle", "is": "a saddle", "energy_eV": -1.39, "lengths_Å": {"B97–N7": 1.56, "C98–Ga10": 2.14, "B97–C98": 2.07}, "angles_deg": {"C98–B97–N7": 103, "B97–C98–Ga10": 70}, "imaginary_wavenumber_per_cm": 323, "bonded_neighbours_Å": {"N7": "B97 1.56, Ga5 1.89, Ga25 1.94, Ga10 1.98", "Ga10": "N12 1.86, N24 1.96, N7 1.98, C98 2.14", "B97": "N7 1.56, C105 1.61, C112 1.64", "C98": "H103 1.09, H104 1.12, C99 1.52, Ga10 2.14"}, "bader_charges_e": {"N7": -1.79, "Ga10": 1.59, "B97": 1.94, "C98": -0.48, "sum over the atoms from the gas": 0.21}, "gap_eV": {"r²SCAN+rVV10": 2.91, "HSE06-D3(BJ)": 3.79}, "dipole_e_Å": 0.35}, {"state": "the path's end", "is": "a minimum", "energy_eV": -2.48, "lengths_Å": {"B97–N7": 1.45, "C98–Ga10": 1.98, "B97–C98": 3.37}, "bonded_neighbours_Å": {"N7": "B97 1.45, Ga5 1.91, Ga25 1.98, Ga10 2.19", "Ga10": "N12 1.88, N24 2.00, N7 2.19, C98 1.98", "B97": "N7 1.45, C105 1.58, C112 1.60", "C98": "H104 1.09, H103 1.09, C99 1.53, Ga10 1.98"}, "bader_charges_e": {"N7": -1.83, "Ga10": 1.48, "B97": 2.06, "C98": -0.37, "sum over the atoms from the gas": 0.39}, "gap_eV": {"r²SCAN+rVV10": 2.73, "HSE06-D3(BJ)": 3.62}, "dipole_e_Å": 0.38}]}, "structures": {"about": "Positions in Å of the reacting groups and the atoms that hold them, with the vacuum along +z. The slab is periodic in its plane, so two bonded atoms may be printed a cell apart. The minima and saddles are r²SCAN+rVV10's.", "the path's start": "Ga5 4.74 2.69 13.51; N7 4.57 4.57 13.73; Ga10 6.31 5.34 13.49; N12 6.44 7.16 13.64; Ga13 4.72 7.89 13.56; N24 7.33 4.55 12.09; Ga25 3.64 5.22 12.12; B97 4.20 4.94 15.30; C98 5.58 4.59 16.11; C99 5.61 4.93 17.60; H100 6.55 4.63 18.08; H101 5.49 6.01 17.77; H102 4.79 4.43 18.13; H103 5.86 3.53 15.98; H104 6.44 5.15 15.65; C105 2.96 4.00 15.78; C106 3.24 2.50 15.88; H107 2.36 1.91 16.15; H108 3.50 2.01 14.91; H109 4.05 2.28 16.57; H110 2.63 4.32 16.78; H111 2.06 4.14 15.14; C112 3.80 6.54 15.46; C113 2.89 6.96 16.62; H114 2.77 8.05 16.66; H115 1.89 6.54 16.49; H116 3.29 6.63 17.58; H117 4.74 7.11 15.57; H118 3.23 6.86 14.56", "the saddle": "Ga5 4.74 2.66 13.48; N7 4.53 4.53 13.68; Ga10 6.35 5.30 13.68; N12 6.45 7.15 13.62; Ga13 4.76 7.90 13.50; N24 7.30 4.55 12.14; Ga25 3.63 5.22 12.11; B97 4.51 4.91 15.19; C98 6.50 4.70 15.73; C99 6.83 5.73 16.81; H100 7.68 5.43 17.42; H101 7.06 6.70 16.36; H102 5.98 5.87 17.48; H103 6.29 3.71 16.13; H104 7.47 4.46 15.22; C105 3.77 3.85 16.16; C106 3.90 2.36 15.88; H107 3.36 1.74 16.60; H108 3.38 2.07 14.93; H109 4.94 2.00 15.88; H110 4.06 4.04 17.21; H111 2.70 4.10 16.12; C112 4.06 6.44 15.54; C113 3.23 6.72 16.79; H114 3.01 7.79 16.88; H115 2.27 6.20 16.76; H116 3.75 6.41 17.70; H117 4.95 7.10 15.59; H118 3.41 6.77 14.70", "the path's end": "Ga5 4.74 2.66 13.50; N7 4.47 4.53 13.77; Ga10 6.54 5.27 13.86; N12 6.42 7.13 13.64; Ga13 4.77 7.90 13.48; N24 7.29 4.56 12.14; Ga25 3.67 5.23 12.10; B97 3.90 4.90 15.05; C98 7.20 4.58 15.59; C99 7.12 5.61 16.72; H100 7.63 5.25 17.62; H101 7.58 6.56 16.43; H102 6.09 5.82 17.00; H103 6.68 3.66 15.84; H104 8.25 4.30 15.41; C105 3.48 3.82 16.13; C106 3.73 2.36 15.83; H107 3.31 1.68 16.58; H108 3.20 2.03 14.92; H109 4.80 2.11 15.79; H110 3.96 4.10 17.09; H111 2.41 3.98 16.33; C112 3.67 6.43 15.45; C113 2.87 6.76 16.71; H114 2.81 7.84 16.86; H115 1.85 6.39 16.64; H116 3.34 6.33 17.60; H117 4.68 6.86 15.55; H118 3.14 6.94 14.62"}, "run_times": ["relaxations with the learned potential PET-MAD and D3(BJ) (96 atoms): 31 s on 8 vCPUs (Intel Xeon).", "search for the step's paths with the learned potential PET-MAD and D3(BJ) (118 atoms): 2,205 s on 16 vCPUs (AMD EPYC).", "r²SCAN+rVV10 relaxation in VASP, with the learned potential PET-MAD choosing the steps, 4 runs (96 to 118 atoms): 1,243 to 1,593 s each on 32 vCPUs (AMD EPYC, Intel Xeon).", "r²SCAN+rVV10 single point in VASP, after a rough start in RPBE, 7 runs (96 to 118 atoms): 539 to 763 s each on 32 vCPUs (AMD EPYC, Intel Xeon).", "r²SCAN+rVV10 relaxation of a molecule in VASP, with the learned potential PET-MAD choosing the steps (22 atoms): 557 s on 8 vCPUs (AMD EPYC).", "r²SCAN+rVV10 single point of a molecule in VASP, after a rough start in RPBE (22 atoms): 169 s on 8 vCPUs (AMD EPYC).", "r²SCAN+rVV10 search for saddles and their ends in VASP, with the learned potential PET-MAD choosing the steps (118 atoms): 9,330 s on 32 vCPUs (Intel Xeon).", "rev-vdW-DF2 single point of a molecule in VASP, after a rough start in RPBE (22 atoms): 82 s on 8 vCPUs (AMD EPYC).", "RPBE single point of a molecule in VASP, after a rough start in RPBE (22 atoms): 58 s on 8 vCPUs (AMD EPYC).", "HSE06-D3(BJ) single point of a molecule in VASP, after a rough start in RPBE (22 atoms): 82 s on 8 vCPUs (AMD EPYC).", "rev-vdW-DF2 single point in VASP, after a rough start in RPBE, 4 runs (96 to 118 atoms): 288 to 480 s each on 32 vCPUs (AMD EPYC, Intel Xeon).", "RPBE single point in VASP, after a rough start in RPBE, 4 runs (96 to 118 atoms): 197 to 317 s each on 32 vCPUs (AMD EPYC).", "HSE06-D3(BJ) single point in VASP, after a rough start in RPBE, 4 runs (96 to 118 atoms): 3,667 to 6,460 s each on 32 vCPUs (AMD EPYC, Intel Xeon).", "r²SCAN+rVV10 force constants by finite differences in VASP, 4 runs (96 to 118 atoms): 7,113 to 31,189 s each on 32 vCPUs (AMD EPYC, Intel Xeon).", "r²SCAN+rVV10 force constants by finite differences in VASP (22 atoms): 5,444 s on 8 vCPUs (AMD EPYC)."]}